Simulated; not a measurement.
{"fragment": "cyclo[CH2CH2CH2CH2CH2CH]", "formula": "C6H11", "face": "RuAl(110)", "about": "Part of a network of reactions for the thermal atomic layer deposition of RuAl on itself. The slab was cut from the crystal at rev-vdW-DF2's lattice (a = 2.993 Å), and is 6.3 Å thick, with its lowest 50% of atoms held and Al and Ru outermost. In rev-vdW-DF2 its surface energy is 42% above that of the lowest face that was tried, (100), at chemical potentials midway between those of the film's equilibria with its two neighbouring solids. In rev-vdW-DF2's tests of this slab with Cl, CO and an adatom, a finer k-mesh than the energies' moved an energy of adsorption by up to 0.007 eV (0.4%), a wider cell (where the site was the same) by 0.01 eV (0.6%), and more held layers by 0.05 eV (2.7%), where the percentages are of those energies' mean size. The clean slab has no moment in rev-vdW-DF2, but r²SCAN+rVV10 has a magnetic state that is 1 meV an atom lower, which isn't used.", "method": "Plane-wave PAW DFT. rev-vdW-DF2 made the structures and vibrations, from starts that learned potentials proposed, and r²SCAN+rVV10, optB88-vdW and RPBE are single points on those structures. optB88-vdW is close kin to rev-vdW-DF2, so their agreement shows little, and RPBE has no dispersion, so it binds large fragments too weakly. A star marks what is adsorbed. Each fragment is alone in its cell on a clean face, where a film that grows is crowded and rough. Energies are electronic, with no zero-point energy unless they say so. The slab is Al32Ru32, with its lowest 32 atoms held, in a cell of 1.01 nm² by 25 Å, with a dipole correction. Its k-mesh is 2×2 shifted for structures and 3×3 for energies, which are extrapolated from a Gaussian smearing of 0.2 eV. Each energy had a search for lower electronic states. rev-vdW-DF2's also tested for a magnet, and the other methods have spin only where it found one. Free molecules and solids were relaxed in rev-vdW-DF2 too, in cells and meshes of their own, and each method has one cutoff for them and the slab. Atoms count as bonded within 1.22 times the sum of their covalent radii plus 0.1 Å, and hollows of different stacking aren't told apart. Wavenumbers are with the slab held still, so by the reduced mass the stretch of a bond to one of its atoms is too low, by up to about half where that atom is much the lighter.", "search": "The learned potential PET-MAD relaxed 112 starts, which were made by docking it at random sites. It then tried 96 changes to the lowest. Another learned potential relaxed 144 more starts. DFT relaxed 5 of the proposed structures.", "known_errors": ["Against 9 binding energies of H, O and small molecules on Ru, Rh and Ir, derived from measurements, the mean absolute error was 0.33 eV (29% of the mean size) in rev-vdW-DF2, 0.49 (43%) in r²SCAN+rVV10, 0.33 (29%) in optB88-vdW and 0.29 (25%) in RPBE. In rev-vdW-DF2, all of them were too strong. RPBE's error is mostly that of NH₃ and two alkanes, which it binds too weakly or not at all. In rev-vdW-DF2, 7 differences between them of over 0.2 eV (0.61 on average) were 25% off, and 100% had the right sign. So rev-vdW-DF2 missed our pass mark (0.2 eV and 25%, with differences under 50% off and 85% right in sign). Trends between faces are barely tested. No measured case had a halogen, a precursor or a large ligand, or was on Mo or a compound.", "A random 75 early fragments were searched again, about three times as hard and from another seed. In rev-vdW-DF2 that found a state over 0.1 eV lower (3% of a mean formation energy) in 6 of them, by at most 0.8 eV. The larger ones among them had had about 50 to 65 starts on PET-MAD, where later ones have 112."], "first_starts_that_became_something_else_on_PET-MAD": {"cyclo[CH2CH2CH2CH2CHCH]* + H*": 2}, "formation_energy_eV": {"reaction": "6 CH4(g) → cyclo[CH2CH2CH2CH2CH2CH]* + 6.5 H2(g)", "rev-vdW-DF2": 3.82, "r²SCAN+rVV10": 4.2, "optB88-vdW": 3.92, "RPBE": 6.0, "range": "2.18 eV, 49% of their mean size (0.38 eV without RPBE)", "signs": "agree"}, "in_rev-vdW-DF2": {"bonded": "C to 2 Ru; H to 1 Ru (×2); C to 1 Ru", "bonds_to_the_slab_Å": {"C1–Ru(s)": [2.23, 2.45], "H2–Ru(s)": [1.92], "C3–Ru(s)": [2.37], "H5–Ru(s)": [1.8]}, "own_bonds_Å": {"C1–H2": 1.17, "C1–C3": 1.5, "C3–H5": 1.23, "C3–C6": 1.53, "C6–C9": 1.53, "C9–C12": 1.54, "C1–C15": 1.54, "C12–C15": 1.53}, "bader_charge_e": -0.29, "bader_charges_e": {"C1": -0.28, "C3": -0.04, "C6": 0.05, "C9": 0.04, "C12": 0.03, "C15": 0.02}, "work_function_eV": {"clean": 4.91, "with_it": 3.95}, "d_band_centre_of_the_bonded_atoms_when_clean_eV": -0.83, "largest_move_of_a_slab_atom_Å": 0.28, "wavenumbers_cm-1": "51 67 101 136 182 230 260 339 396 459 477 587 728 758 780 844 856 906 955 999 1022 1043 1072 1096 1136 1154 1191 1205 1229 1253 1281 1303 1323 1327 1341 1400 1415 1426 1439 1605 1747 2237 2725 2865 2884 2892 2920 2952 2959 2970 2982", "poses_and_their_eV_above_it_on_the_structures_mesh": [["C to 2 Ru; H to 1 Ru (×2); C to 1 Ru", 0.0], ["C to 2 Ru; H to 1 Ru (×2); C to 1 Ru", 0.08], ["C to 1 Ru", 0.18]], "structure_Å": "C1 0.00 0.00 1.92; H2 1.03 0.55 1.92; C3 0.19 -1.37 2.51; H4 1.25 -1.62 2.68; H5 -0.15 -2.28 1.77; C6 -0.68 -1.66 3.75; H7 -0.59 -2.73 4.00; H8 -0.25 -1.10 4.59; C9 -2.13 -1.27 3.52; H10 -2.73 -1.51 4.41; H11 -2.53 -1.92 2.71; C12 -2.28 0.21 3.13; H13 -2.74 0.79 3.95; H14 -2.98 0.31 2.27; C15 -0.95 0.87 2.77; H16 -0.39 1.10 3.70; H17 -1.13 1.85 2.30; Ru(s) -0.45 -1.39 0.23; Ru(s) 1.30 0.90 0.05"}, "run_times": ["a search for a fragment's poses with the learned potential PET-MAD (81 atoms): 377 s on 16 vCPUs (Intel Xeon).", "relaxations with a learned potential, and not DFT (81 atoms): 27 s on one shared H100.", "rev-vdW-DF2 relaxation of a slab, 6 runs (64 to 81 atoms): 22 to 232 s each on 16 vCPUs (AMD EPYC, Intel Xeon).", "rev-vdW-DF2 single point on a slab, with a search for lower electronic states, 3 runs (64 to 81 atoms): 15 to 615 s each on 16 vCPUs (AMD EPYC, Intel Xeon).", "r²SCAN+rVV10 single point on a slab, with a search for lower electronic states, 2 runs (64 to 81 atoms): 202 to 263 s each on 16 vCPUs (Intel Xeon).", "optB88-vdW single point on a slab, with a search for lower electronic states, 2 runs (64 to 81 atoms): 29 to 42 s each on 16 vCPUs (AMD EPYC).", "RPBE single point on a slab, with a search for lower electronic states, 2 runs (64 to 81 atoms): 19 to 24 s each on 16 vCPUs (AMD EPYC).", "rev-vdW-DF2 force constants of an adsorbate by finite differences in the DFT code, 3 runs (81 atoms): 333 to 680 s each on 16 vCPUs (AMD EPYC, Intel Xeon)."]}